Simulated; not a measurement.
{"formula": "Ca5Ge3O11", "space_group": "P-1", "property": "band gap under pressure", "method": {"name": "r²SCAN, from cells of slightly less and more volume with the shape and atoms relaxed, at 0 K", "program": "dft", "known_error": "In our tests of r²SCAN on nine mostly stiff crystals without moments, the gap's dE/d ln V was on average 1.0 eV from the measured one and its dE/dP 7 meV per GPa, though a soft crystal's error per GPa can be many times that."}, "notes": ["The remaining notes are on the crystal's structure and ground state.", "The gap in r²SCAN is typically 20 to 30% too narrow, by our tests."], "caution": "Some of these results are doubtful; see the notes after them.", "values": {"gap_slope_with_pressure_meV_per_GPa": null, "gap_slope_with_log_volume_eV": null, "least_direct_gap_slope_with_log_volume_eV": null, "hydrostatic_bulk_modulus_GPa": null}, "structure": {"cell": {"a": 6.959, "b": 6.983, "c": 11.016, "alpha": 85.4, "beta": 84.54, "gamma": 77.55}, "sites": [["Ca", "2i", 0.0044, 0.0318, 0.2433], ["Ca", "2i", 0.0753, 0.4511, 0.7543], ["Ca", "2i", 0.289, 0.7013, 0.0043], ["Ca", "2i", 0.3177, 0.6741, 0.4934], ["Ca", "2i", 0.4589, 0.0941, 0.7673], ["Ge", "2i", 0.194, 0.1829, 0.4636], ["Ge", "2i", 0.2063, 0.2138, 0.0158], ["Ge", "2i", 0.4536, 0.4268, 0.2674], ["O", "2i", 0.0103, 0.6868, 0.8948], ["O", "2i", 0.025, 0.7119, 0.6053], ["O", "2i", 0.1322, 0.1525, 0.8766], ["O", "2i", 0.165, 0.1577, 0.6211], ["O", "2i", 0.2473, 0.578, 0.2114], ["O", "2i", 0.2833, 0.9664, 0.3876], ["O", "2i", 0.2934, 0.994, 0.1027], ["O", "2i", 0.3657, 0.3415, 0.4237], ["O", "2i", 0.3737, 0.3617, 0.9629], ["O", "2i", 0.3996, 0.778, 0.7956], ["O", "2i", 0.4089, 0.427, 0.6695]], "relaxed_in": "r²SCAN", "starting_structure": "a measured one from the Crystallography Open Database"}, "ground_state": {"method": "r²SCAN", "program": "dft", "energy_above_hull_meV_per_atom": 10, "band_gap_eV": 4.11, "magnetic_order": "none"}, "notes_on_the_results": {"notes": ["Under pressure the cell's shape doesn't follow smoothly, so the numbers that follow may be far off, and don't count as results. With 2% less and more volume (steps of 0.02 in ln V), and the shape and atoms relaxed, the pressure changes by +1.51 and −2.04 GPa, which is a bulk modulus of 88.7 GPa. Each 1% of volume changes a by 0.34%, b by 0.28% and c by 0.43%, and the angles too. The r²SCAN gap changes by +67 meV when squeezed and by −29 meV when stretched. Those make no single slope. The squeezed side alone gives a dE/d ln V of −3.33 eV and the stretched side −1.46, and neither counts as a result. The least direct gap changes by +67 meV when squeezed and by −29 meV when stretched. Those make no single slope. The squeezed side alone gives a dE/d ln V of −3.33 eV and the stretched side −1.46, and neither counts as a result."]}, "run_times": {"this_property": ["r²SCAN relaxation in a fixed cell, 11 runs (38 atoms, 90 k-points): from 74 s (4 steps) to 13 min (16 steps) on 16 vCPUs (AMD EPYC), summing to 65 min.", "r²SCAN single point with band energies, 3 runs (38 atoms): from 15 s (24 k-points, bands at 44 k-points) to 39 s (18 k-points, bands at 44 k-points) on 16 vCPUs (AMD EPYC), summing to 89 s.", "Together these used 18 vCPU-hours."]}}